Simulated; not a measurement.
{"formula": "Cs4CuAgAs2", "space_group": "C2/m", "property": "relaxed structure and formation energy", "method": {"name": "r²SCAN+rVV10", "program": "dft"}, "notes": ["A learned potential took the relaxation's first steps, and DFT finished it. No distortion of lower symmetry was looked for, except any that an order of spins or orbitals brings, so the crystal may be unstable against one.", "The hull is built from a list of measured and predicted phases of these elements, in the same method. Most of those were relaxed by a learned potential and then loosely by DFT, which in a few left the potential's cell as it was.", "In our tests the cohesive energies of 22 transition metals missed by 0.4 eV per atom on average, and a compound carries its elements' errors in proportion.", "The formation energy is relative to bcc Cs, fcc Cu, fcc Ag and grey As.", "Our list of phases has no other structure of this formula, so none was compared.", "The gap in r²SCAN+rVV10 is typically 20 to 30% too narrow, by our tests."], "structure": {"cell": {"a": 7.855, "b": 11.091, "c": 6.358, "beta": 91.26}, "sites": [["Cs", "8j", 0.1497, 0.3306, 0.251], ["Cu", "2a", 0, 0, 0], ["Ag", "2c", 0, 0, 0.5], ["As", "4i", 0.2325, 0, 0.2322]], "relaxed_in": "r²SCAN+rVV10", "before_relaxation": {"source": "a calculated one from the Open Quantum Materials Database", "space_group": "C2/m", "cell": {"a": 7.915, "b": 11.256, "c": 6.639, "beta": 91.11}, "sites": [["Cs", "8j", 0.1536, 0.3312, 0.2483], ["Cu", "2a", 0, 0, 0], ["Ag", "2c", 0, 0, 0.5], ["As", "4i", 0.2292, 0, 0.233]]}}, "values": {"formation_energy_eV_per_atom": -0.469, "energy_above_hull_meV_per_atom": 2, "cohesive_energy_eV_per_atom": 2.54, "band_gap_eV": 1.13, "gap_is_direct": false, "least_direct_gap_eV": 1.26, "density_g_per_cm3": 5.11, "volume_Å3_per_atom": 34.61, "magnetic_order": "none", "dimensions_of_bonding": 3, "is_polar": false, "nearest_neighbours_Å": {"Cu–As": 2.32, "Ag–As": 2.52, "Cs–Ag": 3.66}, "neighbours": {"Cs": "2 Ag at 3.66 and 4.17 Å, 2 Cu at 3.72 and 4.16 Å, 4 As at 3.73 to 3.88 Å and 7 Cs at 3.76 to 4.32 Å", "Cu": "2 As at 2.32 Å (180° apart), 2 Ag at 3.18 Å and 8 Cs (4 at 3.72 and 4 at 4.16 Å)", "Ag": "2 As at 2.52 Å (180° apart), 2 Cu at 3.18 Å and 8 Cs (4 at 3.66 and 4 at 4.17 Å)", "As": "1 Cu at 2.32 Å, 1 Ag at 2.52 Å (Cu–As–Ag 82°) and 8 Cs at 3.73 to 3.88 Å"}, "lowest_mixture_of_other_formulas": [{"formula": "Cs2AgAs", "space_group": "Cmcm", "share_of_atoms": 0.5, "formation_energy_eV_per_atom": -0.496, "structure_is_by_analogy": true}, {"formula": "Cs2CuAs", "space_group": "Cmcm", "share_of_atoms": 0.5, "formation_energy_eV_per_atom": -0.447, "structure_is_by_analogy": true}], "energy_above_that_mixture_meV_per_atom": 2}, "notes_on_the_results": {"notes": ["The relaxed crystal is itself among the listed phases, one from OQMD.", "No moments survive from a start with parallel spins.", "The band gap is indirect, from Γ to the zone-boundary point k = (0.5, 0.5, 0). The least direct gap lies at Γ. Here k is in the reciprocal axes of the conventional cell."], "on_the_method": {"known_error": "On compounds with a large volume per atom in our tests, it missed measured formation enthalpies by 0.06 eV per atom and volumes by 1.7% on average. Its competing phases and elements may have used any of our builds. Put on one zero, their energies agreed within 0.13 meV per atom in nine of ten, but about one magnetic run in fifty ended in another state."}}, "run_times": {"relaxation_and_ground_state": ["The learned potential PET-MAD, first guess at the structure, which DFT may not use (8 atoms): 12 s on 4 vCPUs (Intel Xeon).", "r²SCAN+rVV10 single point, 2 runs (8 atoms): 15 s (144 k-points) and 26 s (36 k-points, spin-polarised) on 4 vCPUs.", "r²SCAN+rVV10 relaxation (8 atoms, 36 k-points, 6 steps): 32 s on 4 vCPUs (Intel Xeon).", "r²SCAN+rVV10 single point with band energies (8 atoms, 36 k-points, bands at 79 k-points): 9 s on 16 vCPUs (Intel Xeon).", "r²SCAN+rVV10 single point with band energies (8 atoms, 36 k-points, bands at 27 k-points): 10 s on 4 vCPUs (AMD EPYC).", "Together these used 8.7 vCPU-minutes."]}}